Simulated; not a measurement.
{"formula": "Zr2CrSi2", "space_group": "C2/m", "property": "magnetic ground state among collinear orders", "method": {"name": "r²SCAN", "program": "dft", "known_error": "On metals of V to Ni other than oxides and halides in our tests, it told rightly whether a magnet has a net moment or is an antiferromagnet in 82 of 96, made strong magnets' net moments 14% too large on average, and gave moments to 13 of 22 that have no magnetic order. Its competing phases and elements may have used any of our builds. Put on one zero, their energies agreed within 0.13 meV per atom in nine of ten, but about one magnetic run in fifty ended in another state."}, "notes": ["The moments are spins alone, and a site's is that within a sphere whose radius is about 0.4 of its atom's shortest bond.", "A label such as Zr1 counts that element's sites, in the structure's order.", "r²SCAN puts the magnetic metals Cr, Fe and Co too low in energy beside many of their compounds, so one that has been made can seem unstable, most of all where that element is among its competing phases.", "Plain r²SCAN's moments in the antiferromagnetic metals that we tested were about right where the measured ones are large, but 1 to 2 μB too high where those are about 2 μB or less. Plain r²SCAN also gives moments, small or large, to many metals that have no magnetic order."], "caution": "Some of these results are doubtful; see the notes after them.", "values": {"magnetic_order": "antiferromagnetic", "kind_of_order_is_decided_in_this_method": true, "net_moment_μB_per_formula_unit": 0.0, "site_moments_μB": {"Zr1": [0.04, -0.04], "Zr2": [0.12, -0.12], "Cr": [2.55, -2.55]}, "list_of_orders": [{"order": "the ground state's order (spins opposed in all of the Cr–Cr pairs at 2.95 Å, all at 5.09 Å and all at 6.40 Å)", "energy_meV_per_magnetic_atom": -116}, {"order": "spins opposed in all of the Cr–Cr pairs at 2.95 Å, all at 5.09 Å and 2/3 at 6.40 Å", "energy_meV_per_magnetic_atom": -88}, {"order": "spins opposed in all of the Cr–Cr pairs at 2.95 Å, none at 5.09 Å and 1/3 at 6.40 Å", "energy_meV_per_magnetic_atom": -22}, {"order": "spins opposed in none of the Cr–Cr pairs at 2.95 Å, all at 5.09 Å and 2/3 at 6.40 Å", "energy_meV_per_magnetic_atom": -21}, {"order": "parallel spins (1.9 μB on Cr)", "energy_meV_per_magnetic_atom": 0}]}, "structure": {"cell": {"a": 10.302, "b": 3.913, "c": 9.598, "beta": 118.12}, "sites": [["Zr", "4i", 0.0104, 0, 0.1801], ["Zr", "4i", 0.1907, 0, 0.6067], ["Cr", "4i", 0.2791, 0, 0.1311], ["Si", "4i", 0.368, 0, 0.9344], ["Si", "4i", 0.4828, 0, 0.616]], "relaxed_in": "r²SCAN", "starting_structure": "a calculated one from the Alexandria database"}, "ground_state": {"method": "r²SCAN", "program": "dft", "energy_above_hull_meV_per_atom": 54}, "notes_on_the_results": {"notes": ["By their coarse meshes of k-points, the list's energies can be several meV off.", "Spins are opposed in all of the Cr–Cr pairs at 3.02 Å and in none at 3.91 Å. The spins form alternating (001) layers, 2.2 to 6.2 Å apart.", "This is the lowest state found from 19 collinear starts. The list's distances and energies, per Cr, are from rougher runs with fewer k-points, on the structure relaxed from parallel spins. With the two compared states relaxed and with the full k-points, this state lies 153 meV per Cr below parallel spins. The list leaves out further states, from −21 up."]}}